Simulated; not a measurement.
{"formula": "CaZn2Ga2", "space_group": "I4/mmm", "property": "optical response and colour of a metal", "method": {"name": "r²SCAN", "program": "dft", "known_error": "In our tests on 21 metals, its reflectance near 633 nm missed the measured one by 4 percentage points in the median, but by 19 to 28 in copper, TiN and AuAl₂, and in an earlier test by 38 in VN."}, "notes": ["The spectrum is that of independent particles, without local fields or spin–orbit coupling. The free electrons' damping isn't calculated, but taken as 0.1 eV. The transitions between bands are smeared by 0.1 eV, and their lifetimes, which would smooth peaks and dips, are left out.", "A reflectance is a flat surface's at normal incidence, and the colour is that of its mirror reflection in daylight. They and ε are means over polarisations. The film is free-standing and has that mean ε, and the sunlight is AM1.5G. The sphere is far smaller than the wavelength, and a value for a range is a mean over photon energy. The dip is the lowest clear local minimum from 390 to 750 nm, and its place is only rough.", "The lowest plasmon is taken as the first energy at which ε₁ rises through zero with an ε₂ under 2, or under 5 if that zero is sharp. The strongest peak of energy loss can lie far higher. Over 8 eV ε₁ often grazes zero, so the plasmon can be many eV wide, and another zero could have counted. Its energy hasn't been tested against measurement."], "values": {"unscreened_plasma_energy_of_free_electrons_eV": 6.39, "least_unscreened_plasma_energy_over_polarisations_eV": 5.96, "polarisation_of_plasmon_and_onset": "along c", "lowest_plasmon_eV": 13.05, "interband_onset_eV": null, "reflectance_percent": {"450 nm": 54, "550 nm": 50, "633 nm": 45, "650 nm": 45}, "permittivity_at_633_nm": {"ε1": 3.2, "ε2": 15}, "dip_in_reflectance": {"wavelength_nm": 670, "reflectance_percent": 44}, "interband_ε2": {"0.5 eV": 22, "0.75 eV": 18, "1 eV": 15, "1.25 eV": 10, "1.5 eV": 11, "2 eV": 14, "3 eV": 17, "5 eV": 5.7}, "colour_CIELAB": {"L*": 76, "a*": -5, "b*": -4, "C*": 7}, "sunlight_absorbed_by_an_opaque_piece_percent": 39, "daylight_through_a_10_nm_film_percent": 24, "width_of_hyperbolic_range_eV": 0.0, "absorption_of_a_small_sphere_in_water_um2_per_um3": {"400 to 700 nm": 14, "700 to 1350 nm": 8.0}, "mean_interband_ε2_from_800_to_2500_nm": 15}, "structure": {"cell": {"a": 4.188, "c": 10.725}, "sites": [["Ca", "2a", 0, 0, 0], ["Zn", "4d", 0, 0.5, 0.25], ["Ga", "4e", 0, 0, 0.3845]], "relaxed_in": "r²SCAN", "starting_structure": "a calculated one from the Alexandria database"}, "ground_state": {"method": "r²SCAN", "program": "dft", "energy_above_hull_meV_per_atom": 0, "magnetic_order": "none"}, "notes_on_the_results": {"notes": ["The free electrons' plasma energy is 6.39 eV (6.0 across c and 7.2 along c). The plasmon is given for light polarised along c, where the crystal conducts best. That polarisation's ε₁ first rises through zero at 1.80 eV, but with an ε₂ of 9.1 that is too damped to count as a plasmon. The lowest zero that is sharp, or has little loss, is the plasmon at 13.05 eV.", "Up to 8 eV, the mean ε₂ of the transitions between bands has a local peak of 22 at 2.4 eV. For light polarised along c, the ε₂ of the transitions between bands is already over 1 at 0.3 eV, the lowest energy that is looked at, so no onset is given. A clear window, in which it stays under 1 just above the plasmon, is looked for only where the plasmon lies under 5 eV.", "At 633 nm, depending on the polarisation, it reflects 44% across c and 46% along c, a contrast of 2 points.", "Between 0.5 and 5 eV, a small sphere of it in water absorbs with its most prominent peak at 1.73 eV, where its cross-section for each volume is 15 μm² per μm³ and ε is −3.1 + 8.2i for the polarisation that absorbs most. By 5 eV that cross-section has risen further, to 78. The sphere's plasmon needs ε₁ near −3.5 and a small ε₂.", "From 2.21 eV to 2.47 eV, ε₁ is negative for one polarisation and positive for another, and that is the widest of several such stretches. But to count as hyperbolic it has to be larger in size than ε₂ in both, and no such range is 0.05 eV wide. Within that stretch it comes nearest at 2.41 eV, where ε is 2.8 + 25i across c and −2.0 + 18i along c."]}, "run_times": {"this_property": ["r²SCAN single point with independent-particle optics (5 atoms, 800 k-points, 400-point k-mesh for the optics, 64 bands, k·p interpolation between the k-points): 38 s on 4 vCPUs (AMD EPYC)."]}}